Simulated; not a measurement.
{"formula": "ZrCoNiIn", "space_group": "F-43m", "property": "optical response and colour of a metal", "method": {"name": "r²SCAN", "program": "dft", "known_error": "In our tests on 21 metals, its reflectance near 633 nm missed the measured one by 4 percentage points in the median, but by 19 to 28 in copper, TiN and AuAl₂, and in an earlier test by 38 in VN."}, "notes": ["The spectrum is that of independent particles, without local fields or spin–orbit coupling. The free electrons' damping isn't calculated, but taken as 0.1 eV. The transitions between bands are smeared by 0.1 eV, and their lifetimes, which would smooth peaks and dips, are left out.", "A reflectance is a flat surface's at normal incidence, and the colour is that of its mirror reflection in daylight. They and ε are means over polarisations. The film is free-standing and has that mean ε, and the sunlight is AM1.5G. The sphere is far smaller than the wavelength, and a value for a range is a mean over photon energy. The dip is the lowest clear local minimum from 390 to 750 nm, and its place is only rough.", "These are the figures of the magnetic order that is given, and can change much with that order. The plasma energy and colour can be far off if the moments are false.", "The lowest plasmon is taken as the first energy at which ε₁ rises through zero with an ε₂ under 2, or under 5 if that zero is sharp. The strongest peak of energy loss can lie far higher. Over 8 eV ε₁ often grazes zero, so the plasmon can be many eV wide, and another zero could have counted. Its energy hasn't been tested against measurement.", "The remaining notes are on the crystal's structure and ground state.", "r²SCAN can give a metal moments that are too large, or that the real one lacks, and can choose the wrong order."], "values": {"unscreened_plasma_energy_of_free_electrons_eV": 3.26, "lowest_plasmon_eV": 14.16, "interband_onset_eV": null, "reflectance_percent": {"450 nm": 41, "550 nm": 43, "633 nm": 60, "650 nm": 61}, "permittivity_at_633_nm": {"ε1": -2.9, "ε2": 27}, "dip_in_reflectance": {"wavelength_nm": 500, "reflectance_percent": 37}, "interband_ε2": {"0.5 eV": 8.4, "0.75 eV": 10, "1 eV": 15, "1.25 eV": 18, "1.5 eV": 22, "2 eV": 24, "3 eV": 15, "5 eV": 11}, "plasmonic_quality_−ε1/ε2_at_633_nm": 0.1, "colour_CIELAB": {"L*": 74, "a*": 13, "b*": 7, "C*": 15}, "sunlight_absorbed_by_an_opaque_piece_percent": 51, "daylight_through_a_10_nm_film_percent": 31, "absorption_of_a_small_sphere_in_water_um2_per_um3": {"400 to 700 nm": 12, "700 to 1350 nm": 3.0}, "mean_interband_ε2_from_800_to_2500_nm": 15}, "structure": {"cell": {"a": 6.3}, "sites": [["Zr", "4a", 0, 0, 0], ["Co", "4c", 0.25, 0.25, 0.25], ["Ni", "4d", 0.75, 0.75, 0.75], ["In", "4b", 0.5, 0.5, 0.5]], "relaxed_in": "r²SCAN", "starting_structure": "a calculated one from the Alexandria database"}, "ground_state": {"method": "r²SCAN", "program": "dft", "energy_above_hull_meV_per_atom": 0, "magnetic_order": "ferromagnetic"}, "notes_on_the_results": {"notes": ["The mean ε₁ first rises through zero at 0.59 eV, but with an ε₂ of 14 that is too damped to count as a plasmon. The lowest zero that is sharp, or has little loss, is the plasmon at 14.16 eV.", "Up to 8 eV, the mean ε₂ of the transitions between bands has local peaks of 35 at 1.8 eV and 20 at 3.4 eV. It is already over 1 at 0.3 eV, the lowest energy that is looked at, so no onset is given. A clear window, in which it stays under 1 just above the plasmon, is looked for only where the plasmon lies under 5 eV.", "Between 0.5 and 5 eV, a small sphere of it in water absorbs with its most prominent peak at 2.24 eV, where its cross-section for each volume is 18 μm² per μm³ and ε is 0.91 + 12i. By 5 eV that cross-section has risen further, to 47. The sphere's plasmon needs ε₁ near −3.5 and a small ε₂."]}, "run_times": {"this_property": ["r²SCAN single point with independent-particle optics (4 atoms, 3,456 k-points, 67 bands, k·p interpolation between the k-points, spin-polarised): 1.8 min on 4 vCPUs (AMD EPYC)."]}}